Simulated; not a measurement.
{"formula": "Mn3Ni4Ga", "space_group": "I4/mmm", "property": "Bader charges", "method": {"name": "r²SCAN, with Bader's analysis of the density", "program": "our DFT code", "known_error": "In our tests on over 100 crystals, our DFT code's and VASP's mean charges of an element differed by 0.01 e in the median, and by about 0.3 e at most, in perchlorates, where our DFT code's match a calculation with all the electrons."}, "notes": ["A Bader charge is not an oxidation state: in a salt it's usually smaller, and in an alloy it also counts how the atoms share the space.", "Our own script averages the atoms' charges, and gives any maximum of the density on a bond between two like atoms of a non-metal or metalloid to those atoms.", "Electrons between the atoms, as in an electride, count as an atom's unless the density has a maximum there.", "The remaining notes are on the crystal's structure and ground state.", "r²SCAN can give a metal moments that are too large, or that the real one lacks, and can choose the wrong order.", "r²SCAN's large moments on Mn made several metals' volumes over 5% too large in our tests."], "structure": {"cell": {"a": 3.991, "c": 12.273}, "sites": [["Mn", "2a", 0, 0, 0], ["Mn", "4e", 0, 0, 0.2511], ["Ni", "8g", 0, 0.5, 0.1246], ["Ga", "2b", 0, 0, 0.5]], "relaxed_in": "r²SCAN", "starting_structure": "a calculated one from the Alexandria database"}, "values": {"mean_charges_e": {"Mn": 0.61, "Ni": -0.51, "Ga": 0.2}, "mean_basin_volumes_Å3": {"Mn": 10.9, "Ni": 13.1, "Ga": 12.5}}, "ground_state": {"method": "r²SCAN", "program": "our DFT code", "energy_above_hull_meV_per_atom": 17, "magnetic_order": "ferromagnetic"}, "run_times": {"this_property": ["Our DFT code, r²SCAN single point with Bader charges (8 atoms, 864 k-points, spin-polarised): 76 s on 4 vCPUs (AMD EPYC)."]}}